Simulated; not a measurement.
{"formula": "NaTlN", "space_group": "C2/m", "property": "Bader charges", "method": {"name": "r²SCAN, with Bader's analysis of the density", "program": "our DFT code", "known_error": "In our tests on over 100 crystals, our DFT code's and VASP's mean charges of an element differed by 0.01 e in the median, and by about 0.3 e at most, in perchlorates, where our DFT code's match a calculation with all the electrons."}, "notes": ["A Bader charge is not an oxidation state: in a salt it's usually smaller, and in an alloy it also counts how the atoms share the space.", "Our own script averages the atoms' charges, and gives any maximum of the density on a bond between two like atoms of a non-metal or metalloid to those atoms.", "Electrons between the atoms, as in an electride, count as an atom's unless the density has a maximum there.", "The values leave out spin–orbit coupling.", "The remaining notes are on the crystal's structure and ground state.", "r²SCAN makes azides too stable beside N₂. So an azide can seem stable though the real one would release energy by giving off N₂."], "structure": {"cell": {"a": 6.143, "b": 3.46, "c": 11.849, "beta": 90.08}, "sites": [["Na", "4i", 0.1697, 0, 0.3243], ["Tl", "4i", 0.1585, 0, 0.8908], ["N", "4i", 0.4999, 0, 0.5492]], "relaxed_in": "r²SCAN", "starting_structure": "a calculated one from the Alexandria database"}, "values": {"mean_charges_e": {"Na": 0.81, "Tl": -0.37, "N": -0.45}, "mean_basin_volumes_Å3": {"Na": 9.9, "Tl": 35.1, "N": 17.9}}, "ground_state": {"method": "r²SCAN", "program": "our DFT code", "energy_above_hull_meV_per_atom": 45, "magnetic_order": "none"}, "notes_on_the_results": {"notes": ["The remaining notes are on the crystal's structure and ground state.", "The crystal's relaxation began in space group P-1 with 6 atoms in the primitive cell, and ended within 0.03 Å of the higher symmetry of space group C2/m."]}, "run_times": {"this_property": ["Our DFT code, r²SCAN single point with Bader charges (6 atoms, 784 k-points): 23 s on 16 vCPUs (Intel Xeon)."]}}